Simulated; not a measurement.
{"formula": "La2WO6", "space_group": "Pmn2_1", "property": "point defect", "of": {"defect": "C on O's site", "site": ["O", "4b", 0.2416, 0.798, 0.231]}, "method": {"name": "r²SCAN supercell at one k-point, searched from several starting structures in PBEsol, relaxed in VASP, given its energies by single points in our DFT code, corrected for its size, and set against HSE06's band edges", "program": "VASP 6.6.1 for the supercells' structures, with our DFT code for their energies, our DFT code for the band edges and the permittivity, and pydefect 0.10.1 for the correction", "known_error": "Twenty-four acceptors' levels were 0.26 eV from measured ones on average, and mostly too deep; formation energies were 0.5 eV off for Schottky and Frenkel pairs, nearly all in halides, and a like calculation of neutral oxygen vacancies was 0.8 eV off. All those tests but the oxygen vacancies' had VASP's energies for the supercells, and not our DFT code's. The cells weren't relaxed again in our DFT code, which would usually change the energies only slightly."}, "notes": ["No charge more positive than +4 was calculated, though it may reach one, so a level may be missing, and the formation energy too high. Only the nearest neighbours are listed, so longer bonds may be left out. In such a compound of W, HSE06's gap may be too wide as well as too narrow, and the levels' depths err with it. The edges' error also passes into the formation energies of charged states, and of those with a shallow or localised carrier.", "The remaining notes are on the crystal's structure and ground state.", "A real form can lie above another if it is made at high pressure or temperature. DFT can also misrank two forms, as r²SCAN puts rutile above anatase, and hcp Co above bcc.", "In a wide-gap oxide of Ti, V, Nb, Ta, Mo or W, the gap in r²SCAN is typically 0 to 15% below the measured edge of absorption, by our tests."], "caution": "Some of these results are doubtful; see the notes after them.", "values": {"host_band_gap_eV": 4.34, "stable_charges": null, "transition_levels": [{"charges": "+4/+2", "above_valence_band_eV": null, "below_conduction_band_eV": null}, {"charges": "+2/+1", "above_valence_band_eV": null, "below_conduction_band_eV": null}, {"charges": "+1/0", "above_valence_band_eV": 3.04, "below_conduction_band_eV": 1.3}, {"charges": "0/-2", "above_valence_band_eV": 3.1, "below_conduction_band_eV": 1.24}], "formation_energy_with_fermi_level_at_valence_band_top_eV": {"+4": -7.47, "+3": -4.5, "+2": null, "+1": null, "0": 4.17, "-1": 7.53, "-2": 10.37}, "formation_energy_with_fermi_level_in_mid_gap_eV": null, "growth_for_these_energies": {"favours_the_defect": "most", "chemical_potentials_from_elements_at_0_K_eV": {"C": 0.0, "O": -3.49}, "in_equilibrium_with": ["elemental C", "solid La₆WO₁₂ from the Materials Project", "solid WC from the Materials Project"]}, "unpaired_electrons": {"+4": 0, "+2": 0, "+1": null, "0": 0, "-2": 0}}, "structure": {"cell": {"a": 16.578, "b": 8.89, "c": 5.529}, "sites": [["La", "2a", 0, 0.0371, 0], ["La", "2a", 0, 0.7106, 0.4158], ["La", "4b", 0.1598, 0.0059, 0.5065], ["La", "4b", 0.1811, 0.3411, 0.0371], ["W", "2a", 0, 0.2492, 0.5205], ["W", "4b", 0.1682, 0.7299, 0.989], ["O", "2a", 0, 0.0077, 0.5414], ["O", "2a", 0, 0.4482, 0.5373], ["O", "4b", 0.0794, 0.2117, 0.2743], ["O", "4b", 0.0837, 0.2139, 0.7565], ["O", "4b", 0.0957, 0.874, 0.17], ["O", "4b", 0.0996, 0.7709, 0.7283], ["O", "4b", 0.1108, 0.5828, 0.1494], ["O", "4b", 0.2296, 0.572, 0.8593], ["O", "4b", 0.2416, 0.798, 0.231], ["O", "4b", 0.2449, 0.8608, 0.7701]], "relaxed_in": "r²SCAN", "starting_structure": "a measured one from the Crystallography Open Database"}, "ground_state": {"method": "r²SCAN", "program": "our DFT code", "energy_above_hull_meV_per_atom": 7, "magnetic_order": "none"}, "notes_on_the_results": {"notes": ["Charges from +4 to −2 were calculated, in a supercell of 108 atoms whose images lie 10.5 Å apart. There, at one mean-value k-point, away from Γ, VASP relaxed 23 defect structures with PBEsol, and then, with r²SCAN, the best at each charge that the defect held. A relaxation stops, often at its first step in the second functional, once it is predicted to gain under 4 meV more in the first or 8 meV in the second, and that gain is counted. One that runs out of steps may have up to 50 meV left. The size correction (after Kumagai and Oba) uses a static permittivity of 18 to 25 by axis. Of three sites it is on the one that is lowest at a charge of −2, by 0.28 and 0.84 eV in PBEsol. Its other charges were started only there, and on another site its levels may differ. Of the ten sites that O has, only three were calculated.", "Aligned by the mean electrostatic potential, HSE06's valence-band top lies 0.70 eV below r²SCAN's, and its conduction-band bottom 0.43 eV above r²SCAN's, whose gap is 3.21 eV with the supercell's settings. These values leave out spin–orbit coupling, which narrows the ground state's gap by 0.04 eV. Unless it is said below, a deep level stays put while those edges move, so its depth changes by that edge's shift.", "The formation energies and levels are from single points in our DFT code with r²SCAN, at the same k-point, on the structures that VASP relaxed: the perfect cell's and the defect's at charges of +4, +3, +2, +1, 0, −1 and −2. The elements' energies are our DFT code's too, as the chemical potentials are. The structures, the spins, the orbitals that decide which states count and the relaxation that follows a capture are VASP's. So are r²SCAN's own gap and band edges above.", "The level (0/−2) takes more than one electron at once (negative U), and there the charge −1 lies 0.27 eV higher.", "At a charge of −2, it has 1 W at 1.84 Å and 3 La at 2.47 to 2.59 Å, where O had 1 W at 1.91 Å and 3 La at 2.46 to 2.75 Å. At a charge of 0, it has 1 O at 1.53 Å, 1 W at 1.90 Å and 1 La at 2.63 Å, where O had 1 W at 1.91 Å and 3 La at 2.46 to 2.75 Å (of which 2 La are now 2.77 to 2.98 Å away), and lies 0.6 Å off the site. At a charge of +1, with one unpaired electron and 51% of the atoms' spin on one C, it has 1 O at 1.41 Å, 1 W at 2.01 Å and 1 La at 2.65 Å, where O had 1 W at 1.91 Å and 3 La at 2.46 to 2.75 Å (of which 2 La are now 2.87 to 3.07 Å away), and lies 0.6 Å off the site. At a charge of +4, it has 2 O at 1.28 Å, where O had 1 W at 1.91 Å and 3 La at 2.46 to 2.75 Å (of which 3 La are now 2.95 to 3.60 Å away and 1 W is now 2.11 Å away), and lies 1.2 Å off the site, and one O atom has moved 2.2 Å towards the defect's site.", "At a charge of +2 it or the atoms near it can rearrange, but the best such structure that was found didn't come out stable: it has 2 O at 1.38 Å, 1 W at 2.00 Å and 1 La at 2.88 Å, where O had 1 W at 1.91 Å and 3 La at 2.46 to 2.75 Å (of which 2 La are now 3.20 to 4.31 Å away), and lies 1.8 Å off the site, and one O atom has moved 1.5 Å towards the defect's site.", "The closed shell at a charge of +2 came out unstable beside a stable open one, from whose structure it wasn't started. So a lower form or spin of it may have been missed, and its energy and levels aren't settled. That charge may be the lowest in mid-gap, so the energy there isn't settled.", "O₂ is taken as no richer than at 1000 K and 1 bar, and all else is at 0 K. With the Fermi level near enough to the valence-band top its energy is below zero, so it would form until it had pushed the Fermi level back.", "With two or more holes, this defect may have a lower structure than the search found, since the atoms around it can then bond or move in more ways than were tried. So the values that this is likeliest to change aren't given, and the others are for the structures that were found.", "The remaining notes are on the crystal's structure and ground state.", "The crystal lies 7 meV per atom above another structure of this formula, one from the Materials Project in space group P2_12_12_1."]}, "run_times": {"this_property": ["Our DFT code, r²SCAN single point, 9 runs: from 43 s (54 atoms, 12 k-points) to 4.1 min (108 atoms, 1 k-point, spin-polarised, charged cell) on 4 vCPUs, summing to 16 min.", "Our DFT code, HSE06 single point with band energies (54 atoms, 8 k-points, bands at 2 k-points): 6.3 min on 32 vCPUs (AMD EPYC).", "Our DFT code, r²SCAN single point with band energies (54 atoms, 30 k-points, bands at 4 k-points): 30 s on 16 vCPUs (AMD EPYC).", "Our DFT code, r²SCAN DFPT Γ-point phonons, permittivity and Born charges with their ground state (54 atoms, 12 k-points, further k-points of its own for the field's response): 8.0 min on 16 vCPUs (AMD EPYC).", "pydefect, finite-size charge corrections, 28 runs: 2 to 4 s each on 4 vCPUs, summing to 76 s.", "Its runs, timed or not, include those on the perfect crystal, and any on an element, but not those behind its hull of competing phases."]}}